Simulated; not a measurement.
{"formula": "CsLiSO4", "space_group": "Pnma", "property": "point defect", "of": {"defect": "O vacancy", "site_is_one_of": [["O", "4c", 0.0391, 0.25, 0.5783], ["O", "4c", 0.2653, 0.25, 0.7255], ["O", "8d", 0.2316, 0.5291, 0.0071]]}, "method": {"name": "r²SCAN supercell at one k-point, searched from several starting structures in PBEsol, corrected for its size, and set against HSE06's band edges", "program": "VASP 6.6.1, with our DFT code for the band edges and the permittivity, and pydefect 0.10.1 for the correction", "known_error": "Seven anion vacancies' levels were 0.6 eV from measured ones on average; formation energies were 0.5 eV off for Schottky and Frenkel pairs, nearly all in halides, and a like calculation of neutral oxygen vacancies was 0.8 eV off."}, "notes": ["The remaining notes are on the crystal's structure and ground state.", "The gap in r²SCAN is typically 20 to 30% too narrow, by our tests."], "caution": "Some of these results are doubtful; see the notes after them.", "values": {"stable_charges": null, "transition_levels": null, "formation_energy_with_fermi_level_at_valence_band_top_eV": null, "formation_energy_with_fermi_level_in_mid_gap_eV": null}, "structure": {"cell": {"a": 8.659, "b": 5.456, "c": 9.567}, "sites": [["Cs", "4c", 0.0034, 0.25, 0.2184], ["Li", "4c", 0.3204, 0.25, 0.9171], ["S", "4c", 0.2091, 0.25, 0.5798], ["O", "4c", 0.0391, 0.25, 0.5783], ["O", "4c", 0.2653, 0.25, 0.7255], ["O", "8d", 0.2316, 0.5291, 0.0071]], "relaxed_in": "r²SCAN", "starting_structure": "a measured one from the Crystallography Open Database"}, "ground_state": {"method": "r²SCAN", "program": "our DFT code", "energy_above_hull_meV_per_atom": 0, "magnetic_order": "none"}, "notes_on_the_results": {"notes": ["The perfect crystal gains by a distortion that a defect or a carrier set off in another calculation, so it is probably unstable at 0 K, and these numbers are for the undistorted form.", "Charges from +2 to 0 were calculated, in a supercell of 56 atoms whose images lie 10.2 Å apart. There, at one mean-value k-point, away from Γ, VASP relaxed six defect structures with PBEsol, and then, with r²SCAN, the best at each charge that the defect held. A relaxation stops, often at its first step in the second functional, once it is predicted to gain under 4 meV more in the first or 8 meV in the second, and that gain is counted. One that runs out of steps may have up to 50 meV left. The size correction (after Kumagai and Oba) uses a static permittivity taken as 6.2 to 8.7 by axis. In our DFT code's perturbation theory with r²SCAN a polar vibration is imaginary, at 39i cm⁻¹, so the crystal has no static permittivity of its own, and that vibration is taken as real and very soft.", "The band edges are HSE06's, by our DFT code, 7.1 eV apart. Aligned by the mean electrostatic potential, HSE06's valence-band top lies 0.84 eV below r²SCAN's, and its conduction-band bottom 0.18 eV above r²SCAN's, whose gap is 6.11 eV with the supercell's settings. Unless it is said below, a deep level stays put while those edges move, so its depth changes by that edge's shift.", "The defect's levels aren't settled, since at a charge of +2 the whole cell rearranged. Started from the same rearrangement, the perfect supercell gains nothing that matters in PBEsol, so the rearrangement is the defect's own, and reaches too far for this cell.", "The study goes on without counting those runs of the defect, so none of the numbers below is settled. That leaves no calculated state at a charge of +2, though one there may be stable. It may lie far lower, so any formation energy below may be far too high, and any charge beyond those that were calculated is a guess. As the Fermi level rises through the gap, the defect's charge goes from +1 to 0. (+1/0) lies 1.99 eV above the valence-band top and 5.14 eV below the conduction-band bottom.", "At a charge of +1, with one unpaired electron and 97% of the atoms' spin on one S and three O, its nearest S (at first 1.47 Å away) moves by under 0.05 Å on average. At a charge of 0, its nearest S (at first 1.47 Å away) moves about 0.25 Å inwards.", "Formation energy, not settled: 0.70 eV with the Fermi level in mid-gap (−1.29 eV at the valence-band top and 0.70 eV at the conduction-band bottom), under the conditions of growth that favour the defect most, with a chemical potential, counted from the element at 0 K, of −2.50 eV for O, in equilibrium with solid Cs₂SO₄ from the Materials Project and solid Li₂S from the Materials Project. Under the conditions that favour it least, it costs 1.40 eV more. Where the energy is below zero, the defect would form until it had moved the Fermi level.", "At a charge of +1 the defect can capture an electron from the conduction-band bottom, which frees 5.14 eV. Its luminescence isn't settled, since its levels aren't, so these numbers are only for information. The atoms then move, by 5.4 amu^½ Å in mass-weighted distance, and give 2.05 eV to phonons, so the emission peaks at 3.08 eV. Of that relaxation, 0.59 eV is the correction for the cell's size, mostly for the ions' polarisation beyond it. The motion and its forces are only those within the cell. By the forces that set off that motion, the phonons' mean energy is 89 meV, and so the Huang–Rhys factor is 23. That makes the band 1.01 eV wide at half its height in the cold, and 1.04 eV at 300 K. The two states' parabolas cross 1.2 eV up, which is the classical barrier to capture without light. Any error in HSE06's gap passes into these energies.", "At a charge of +2 at least one starting structure didn't settle, or rearranged the whole cell, and is left out. It didn't settle on every site, so a lower one may have been missed. No run was made at a negative charge, since the search stops where PBEsol shows no level of the defect's own for more electrons, so such a state isn't ruled out.", "These further numbers aren't settled. A state at a charge of +2 isn't counted, since the whole cell rearranged. If it is counted, then by r²SCAN's own states, at +2, +1 and 0, (+2/+1) lies 1.25 eV above the valence-band top.", "Another form of this crystal is 1 meV per atom lower, so this one may be unstable to a distortion that this supercell can't hold."]}, "run_times": {"this_property": ["Our DFT code, r²SCAN single point (28 atoms, 24 k-points): 15 s on 4 vCPUs (AMD EPYC).", "Our DFT code, HSE06 single point (28 atoms, 18 k-points): 75 s on 16 vCPUs (AMD EPYC).", "Our DFT code, r²SCAN single point with band energies (28 atoms, 54 k-points, bands at 4 k-points): 20 s on 4 vCPUs (AMD EPYC).", "Our DFT code, r²SCAN DFPT Γ-point phonons, permittivity and Born charges with their ground state (28 atoms, 24 k-points, further k-points of its own for the field's response): 76 s on 16 vCPUs (AMD EPYC).", "pydefect, finite-size charge corrections, 8 runs: 2 to 3 s each on 4 vCPUs, summing to 23 s.", "Its runs, timed or not, include those on the perfect crystal, and any on an element, but not those behind its hull of competing phases."]}}